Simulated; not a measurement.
{"material": "amorphous SiO₂/largely crystalline HfO₂ with an oxide layer of 50% In and 50% La, at 10.9×10¹⁴ cations/cm²", "family": "thinner and thicker dipole layers between amorphous silica and largely crystalline hafnia", "design": {"dopant": "In", "codopant": "La", "share": 50, "cations": 12}, "added_cations_1e14_per_cm2": {"In": 5.44, "La": 5.44}, "method": "Learned potentials made this structure. NEP89 quenched the two films, and PET-MAD relaxed them, and then, with every mass set to 25 u, melted the middle of the stack at 5000 K, held it at 3200 K for 4.5 ps, cooled it to 1400 K in 9 ps and then to 100 K, and relaxed it. r²SCAN at 500 eV (PAW, Γ point, dipole correction) then relaxed it for up to 12 steps, towards 0.12 eV/Å. Atoms tagged 0 stayed where the potentials put them, and those tagged 2 moved as one body. The undoped stacks' and crystalline oxides' values were calculated beforehand in the DFT code, with the same PAW files. A threshold shift is the vacuum step of a blank, which is the same stack with a layer of HfO₂, less this stack's. The blank's layer has as many cations as this one. What HSE06 adds to the blank is taken from a blank with eight. No cell was tested for whether bonds still join the silica to the hafnia.", "check_against_measurements": "At this dose the method failed its check. With La, Al and Y, mean shifts from the blank were 0.37 V off, where predicting no shift gives 0.29, though the three came out in the measured order. From the stack with no layer, which wasn't the check's zero, they were 0.20 V off. The measured values were interpolated or scaled from other doses, and the other elements and quantities are unchecked at this one. No measured shift was compared for In. Measured with La alone, in other stacks: −55 mV for each 10¹⁴/cm² (Suarez-Segovia et al., IEEE Electron Device Letters), and −0.35 V from a cap of unknown dose (Sato et al., VLSI Symposium 2008).", "limits": "There is no silicon channel, gate metal or fixed charge, and the layer was put at the interface by hand. The potentials have no explicit long-range electrostatics. PET-MAD's energies favour large dipoles more than r²SCAN's do, so it probably exaggerates differences between layers. The slab's free faces can set its gap. The melt's height is fixed by an assumed volume for each oxide, which the added thickness mostly repeats.", "note": "This is one small glass. Its step scatters from glass to glass by 0.6 to 1.2 V, depending on the layer, so only the mean of many is a prediction. A state's shares are as the DFT code divides it among the atoms, and another division would give other shares.", "zero_of_the_shifts": "The blank only adds HfO₂ to HfO₂, which should shift nothing, yet its vacuum step lies 0.41 ± 0.05 V from that of the stack with no layer, for an unknown cause. So the zero of these shifts is unsure by about that much, and those from the blank were mostly more negative than the measured ones.", "threshold_shift_of_all_cells_V": {"mean": -0.712, "standard_error": 0.066, "cells": 126, "mean_from_the_stack_with_no_layer": -0.309}, "r2SCAN": {"vacuum_step_hafnia_less_silica_eV": -1.318, "slab_gap_eV": 3.338, "highest_filled_state_shares": {"Si": 0.0, "O": 0.95, "Hf": 0.05, "La": 0.0, "In": 0.0}, "lowest_empty_state_shares": {"Si": 0.03, "O": 0.57, "Hf": 0.04, "La": 0.07, "In": 0.3}, "threshold_shift_V": -0.286, "largest_force_left_eV_per_angstrom": 0.073, "dopants": {"In": {"effective_coordination_number": 4.49, "oxygen_bond_angstrom": 2.104, "share_of_its_oxygens_on_Si": 0.55, "share_of_its_oxygens_on_Hf": 0.3}, "La": {"effective_coordination_number": 5.42, "oxygen_bond_angstrom": 2.424, "share_of_its_oxygens_on_Si": 0.45, "share_of_its_oxygens_on_Hf": 0.48}}, "Si_O_Si_bridges": 39, "oxygens_on_one_Si": 18, "O_O_bonds": 0}, "structure_from_the_learned_potentials": {"cell_angstrom": [10.5, 10.5, 31.0], "elements": "Si Si Si O Si O Si O O O O Si Si Si Si O O Si O Si Si O O Si O Si O O Si O O Si O Si O Si Si O Si Si Si O O O O O O O O Si O O O O Si O O O O O O O O O O O O O O O O O O Hf Hf O O O O O O O O O Hf O O O O O O O O Hf O O O Hf O Hf O O Hf O Hf Hf Hf O O O Hf O O Hf Hf O O Hf O O Hf Hf O O O Hf Hf O O Hf Hf O Hf O O O O Hf Hf O O Hf O O O O O O La O La O La La La O In In O O O O O In O In O O O In O O In La", "tags": "101111000111011101011101101001101000010001110000010101001001000001010111211112112111222122212111221211221122222222112222112121111211212112121221111111111111111111111111111111", "positions_angstrom": [[3.555, 5.704, 11.294], [4.583, 10.281, 6.381], [5.582, 7.678, 11.36], [0.428, 0.23, 11.795], [4.045, 4.123, 15.384], [8.201, 3.985, 10.387], [7.96, 3.932, 8.767], [3.571, 0.845, 5.624], [2.392, 4.998, 7.886], [0.995, 3.245, 13.548], [5.966, 6.942, 9.972], [10.2, 4.569, 17.266], [2.43, 1.911, 6.14], [3.627, 9.954, 11.191], [4.508, 3.014, 10.737], [3.13, 0.444, 10.031], [4.439, 0.126, 7.984], [0.97, 4.707, 12.873], [9.932, 1.533, 7.64], [8.852, 5.077, 11.413], [9.25, 0.573, 11.538], [4.413, 6.8, 12.16], [4.771, 2.489, 9.162], [0.864, 9.102, 11.718], [4.638, 4.637, 10.793], [3.667, 1.329, 8.786], [3.056, 6.505, 10.005], [2.744, 3.464, 5.712], [8.448, 7.494, 6.938], [3.425, 2.796, 14.713], [2.424, 8.899, 11.375], [3.612, 7.319, 6.668], [2.406, 5.255, 12.325], [7.721, 10.218, 6.2], [0.664, 5.128, 6.02], [2.115, 6.365, 8.717], [6.062, 6.389, 8.407], [8.126, 5.072, 12.871], [2.249, 4.91, 6.261], [8.604, 1.15, 8.493], [9.87, 1.815, 6.036], [2.959, 2.777, 11.15], [0.051, 8.482, 10.493], [8.842, 6.498, 10.587], [9.361, 3.34, 5.699], [0.924, 1.578, 5.571], [7.606, 2.42, 8.309], [9.434, 7.773, 8.216], [8.337, 8.736, 5.898], [9.936, 7.254, 9.654], [4.711, 6.505, 7.547], [3.681, 0.353, 12.536], [7.852, 10.403, 7.812], [8.496, 9.671, 11.682], [9.651, 4.77, 6.442], [9.295, 4.494, 8.015], [0.632, 6.246, 9.3], [6.132, 10.405, 5.855], [3.072, 6.178, 5.612], [3.324, 5.627, 15.249], [4.128, 8.732, 6.082], [7.008, 7.414, 7.632], [8.808, 6.131, 6.108], [6.715, 4.896, 8.396], [2.352, 7.602, 7.678], [0.583, 5.817, 14.012], [8.712, 0.802, 5.456], [0.688, 8.476, 13.203], [2.51, 1.845, 7.768], [9.097, 1.062, 10.013], [6.538, 7.814, 12.674], [8.772, 1.556, 12.712], [8.629, 1.625, 25.47], [5.23, 6.738, 20.732], [8.597, 0.07, 21.43], [5.145, 4.873, 21.882], [10.162, 1.546, 18.965], [8.599, 3.376, 23.516], [2.53, 1.449, 18.116], [8.073, 10.204, 19.567], [0.945, 8.611, 25.543], [4.938, 8.517, 21.823], [10.188, 6.791, 19.658], [3.241, 5.438, 20.32], [4.754, 5.113, 24.0], [8.633, 8.617, 25.479], [8.596, 10.364, 23.524], [6.109, 0.512, 14.111], [5.874, 3.366, 23.703], [3.384, 1.618, 25.482], [8.602, 6.875, 23.514], [4.482, 1.81, 21.909], [0.629, 6.87, 23.714], [3.386, 3.654, 21.267], [7.255, 6.989, 20.515], [7.528, 3.814, 20.239], [3.385, 8.608, 25.47], [7.343, 6.866, 25.096], [1.811, 2.665, 20.641], [10.009, 5.121, 24.001], [4.418, 0.552, 16.539], [5.704, 5.75, 18.888], [7.338, 3.371, 25.096], [3.35, 6.847, 23.522], [9.092, 6.942, 21.282], [4.574, 10.374, 21.09], [10.009, 8.616, 24.013], [3.344, 10.37, 23.525], [3.345, 3.358, 23.516], [3.383, 5.104, 25.476], [10.01, 1.619, 24.008], [0.943, 1.619, 25.538], [0.94, 5.119, 25.534], [7.341, 10.368, 25.104], [9.327, 10.432, 18.042], [5.557, 4.448, 14.869], [0.622, 3.369, 23.717], [2.094, 10.364, 25.113], [6.194, 8.614, 25.528], [0.623, 10.366, 23.73], [6.276, 3.008, 21.465], [7.033, 4.348, 18.283], [6.188, 5.117, 25.525], [5.011, 0.388, 19.228], [8.63, 5.125, 25.467], [4.66, 1.916, 17.985], [6.903, 7.521, 18.118], [10.262, 6.122, 16.835], [9.887, 5.235, 21.913], [2.093, 6.861, 25.107], [0.351, 7.671, 18.013], [6.435, 2.686, 17.494], [4.753, 1.618, 24.006], [2.752, 10.13, 20.498], [6.191, 1.624, 25.529], [6.923, 1.166, 21.591], [9.615, 8.776, 21.827], [4.761, 8.612, 24.003], [1.484, 0.9, 19.625], [5.869, 10.368, 23.719], [9.933, 1.45, 21.751], [2.093, 3.365, 25.105], [5.875, 6.863, 23.705], [8.778, 8.412, 17.714], [8.651, 8.621, 14.609], [1.762, 0.54, 14.479], [5.179, 8.152, 19.266], [5.779, 8.182, 16.677], [9.976, 3.504, 20.47], [5.01, 9.156, 10.978], [1.228, 2.283, 15.975], [0.871, 8.336, 16.025], [5.406, 6.875, 14.73], [6.889, 2.737, 13.445], [3.798, 9.094, 17.712], [3.893, 3.832, 17.051], [10.48, 9.756, 14.792], [2.071, 1.74, 12.656], [2.345, 7.175, 18.017], [3.692, 8.47, 14.857], [1.12, 4.146, 17.956], [7.368, 5.93, 16.903], [9.062, 4.32, 18.38], [1.985, 7.267, 14.624], [9.892, 3.758, 15.925], [4.066, 0.112, 14.566], [10.423, 4.719, 11.653], [4.807, 3.129, 19.864], [0.595, 9.648, 18.649], [2.928, 5.237, 18.285], [5.636, 2.43, 11.714], [9.847, 0.626, 16.211], [7.366, 9.643, 13.339], [8.967, 6.348, 14.859]]}, "structure_after_r2SCAN": {"cell_angstrom": [10.5, 10.5, 31.0], "elements": "Si Si Si O Si O Si O O O O Si Si Si Si O O Si O Si Si O O Si O Si O O Si O O Si O Si O Si Si O Si Si Si O O O O O O O O Si O O O O Si O O O O O O O O O O O O O O O O O O Hf Hf O O O O O O O O O Hf O O O O O O O O Hf O O O Hf O Hf O O Hf O Hf Hf Hf O O O Hf O O Hf Hf O O Hf O O Hf Hf O O O Hf Hf O O Hf Hf O Hf O O O O Hf Hf O O Hf O O O O O O La O La O La La La O In In O O O O O In O In O O O In O O In La", "tags": "101111000111011101011101101001101000010001110000010101001001000001010111211112112111222122212111221211221122222222112222112121111211212112121221111111111111111111111111111111", "positions_angstrom": [[3.576, 5.702, 11.272], [4.583, 10.281, 6.381], [5.593, 7.687, 11.331], [0.488, 0.236, 11.73], [4.024, 4.099, 15.268], [8.211, 3.989, 10.377], [7.96, 3.932, 8.767], [3.571, 0.845, 5.624], [2.392, 4.998, 7.886], [0.979, 3.236, 13.472], [5.982, 6.932, 9.964], [10.199, 4.6, 17.106], [2.43, 1.911, 6.14], [3.644, 9.946, 11.148], [4.537, 3.022, 10.728], [3.105, 0.426, 10.001], [4.439, 0.126, 7.984], [0.983, 4.702, 12.823], [9.932, 1.533, 7.64], [8.874, 5.085, 11.378], [9.31, 0.556, 11.515], [4.425, 6.812, 12.13], [4.771, 2.489, 9.162], [0.895, 9.102, 11.657], [4.671, 4.645, 10.784], [3.667, 1.329, 8.786], [3.071, 6.506, 9.989], [2.744, 3.464, 5.712], [8.448, 7.494, 6.938], [3.388, 2.785, 14.594], [2.463, 8.879, 11.371], [3.612, 7.319, 6.668], [2.432, 5.241, 12.296], [7.721, 10.218, 6.2], [0.664, 5.128, 6.02], [2.115, 6.365, 8.717], [6.062, 6.389, 8.407], [8.141, 5.074, 12.829], [2.249, 4.91, 6.261], [8.604, 1.15, 8.493], [9.87, 1.815, 6.036], [2.984, 2.784, 11.111], [0.11, 8.508, 10.406], [8.862, 6.524, 10.588], [9.361, 3.34, 5.699], [0.924, 1.578, 5.571], [7.606, 2.42, 8.309], [9.434, 7.773, 8.216], [8.337, 8.736, 5.898], [9.954, 7.26, 9.64], [4.711, 6.505, 7.547], [3.726, 0.367, 12.467], [7.852, 10.403, 7.812], [8.599, 9.634, 11.678], [9.651, 4.77, 6.442], [9.295, 4.494, 8.015], [0.635, 6.233, 9.296], [6.132, 10.405, 5.855], [3.072, 6.178, 5.612], [3.314, 5.614, 15.212], [4.128, 8.732, 6.082], [7.008, 7.414, 7.632], [8.808, 6.131, 6.108], [6.715, 4.896, 8.396], [2.352, 7.602, 7.678], [0.603, 5.817, 13.95], [8.712, 0.802, 5.456], [0.669, 8.445, 13.117], [2.51, 1.845, 7.768], [9.096, 1.056, 10.007], [6.559, 7.827, 12.634], [8.83, 1.527, 12.693], [8.596, 1.57, 25.266], [5.18, 6.695, 20.543], [8.568, 0.023, 21.237], [5.14, 4.82, 21.69], [10.2, 1.583, 18.682], [8.566, 3.321, 23.311], [2.553, 1.376, 17.96], [8.039, 10.285, 19.363], [0.912, 8.556, 25.339], [4.91, 8.465, 21.638], [10.19, 6.737, 19.499], [3.243, 5.415, 20.135], [4.721, 5.058, 23.795], [8.6, 8.562, 25.275], [8.563, 10.309, 23.319], [6.134, 0.533, 14.041], [5.84, 3.312, 23.499], [3.35, 1.563, 25.277], [8.569, 6.82, 23.31], [4.45, 1.772, 21.701], [0.596, 6.815, 23.51], [3.375, 3.612, 21.068], [7.229, 6.948, 20.317], [7.509, 3.772, 20.048], [3.352, 8.553, 25.266], [7.31, 6.811, 24.892], [1.793, 2.65, 20.439], [9.976, 5.066, 23.797], [4.47, 0.546, 16.403], [5.668, 5.728, 18.69], [7.305, 3.316, 24.892], [3.317, 6.792, 23.317], [9.06, 6.888, 21.091], [4.55, 10.331, 20.917], [9.976, 8.561, 23.808], [3.311, 10.315, 23.321], [3.312, 3.303, 23.312], [3.35, 5.049, 25.272], [9.977, 1.564, 23.804], [0.91, 1.564, 25.334], [0.907, 5.064, 25.329], [7.308, 10.313, 24.9], [9.294, 10.456, 17.85], [5.529, 4.423, 14.741], [0.588, 3.314, 23.513], [2.061, 10.31, 24.909], [6.161, 8.559, 25.323], [0.59, 10.311, 23.526], [6.265, 2.967, 21.281], [7.023, 4.34, 18.105], [6.155, 5.062, 25.321], [5.031, 0.371, 19.081], [8.597, 5.07, 25.262], [4.684, 1.9, 17.842], [6.889, 7.516, 17.965], [10.266, 6.152, 16.691], [9.852, 5.178, 21.721], [2.06, 6.806, 24.902], [0.338, 7.688, 17.891], [6.453, 2.675, 17.316], [4.72, 1.563, 23.801], [2.758, 10.068, 20.255], [6.158, 1.569, 25.324], [6.898, 1.127, 21.44], [9.567, 8.725, 21.624], [4.728, 8.557, 23.799], [1.46, 0.866, 19.449], [5.836, 10.313, 23.515], [9.919, 1.388, 21.513], [2.06, 3.31, 24.9], [5.842, 6.808, 23.501], [8.765, 8.412, 17.596], [8.645, 8.663, 14.562], [1.775, 0.516, 14.391], [5.162, 8.13, 19.106], [5.788, 8.212, 16.536], [9.974, 3.486, 20.243], [5.034, 9.161, 10.927], [1.175, 2.26, 15.891], [0.885, 8.39, 15.932], [5.401, 6.861, 14.65], [6.945, 2.74, 13.428], [3.773, 9.123, 17.589], [3.899, 3.786, 16.927], [10.482, 9.77, 14.655], [2.11, 1.752, 12.618], [2.328, 7.191, 17.892], [3.692, 8.46, 14.769], [1.116, 4.163, 17.799], [7.348, 5.944, 16.722], [9.044, 4.352, 18.202], [1.986, 7.274, 14.552], [9.886, 3.778, 15.776], [4.089, 0.091, 14.468], [10.442, 4.725, 11.597], [4.797, 3.103, 19.674], [0.541, 9.656, 18.514], [2.935, 5.256, 18.085], [5.665, 2.44, 11.699], [9.794, 0.65, 16.024], [7.386, 9.669, 13.276], [8.971, 6.412, 14.73]]}, "run_times": ["melt and quench of 2 cells with the learned potential PET-MAD, 64 runs (174 atoms): 2,218 to 4,965 s each on 4 vCPUs (AMD EPYC, Intel Xeon).", "r²SCAN relaxation, 128 runs (174 atoms): 149 to 1,180 s each on 16 vCPUs (AMD EPYC, Intel Xeon).", "HSE06 single point, 4 runs (174 atoms): 470 to 795 s each on 16 vCPUs (AMD EPYC, Intel Xeon)."]}